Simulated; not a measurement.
{"formula": "RbMnSbSe3", "space_group": "Cmc2_1", "property": "relaxed structure and formation energy", "method": {"name": "r²SCAN+rVV10", "program": "dft"}, "notes": ["A learned potential took the relaxation's first steps, and DFT finished it. No distortion of lower symmetry was looked for, except any that an order of spins or orbitals brings, so the crystal may be unstable against one.", "The values with spin–orbit coupling rest on a further run, with no atom moved and the spins started along c. All the others leave it out.", "The hull is built from a list of measured and predicted phases of these elements, in the same method. Most of those were relaxed by a learned potential and then loosely by DFT, which in a few left the potential's cell as it was.", "In our tests the cohesive energies of 22 transition metals missed by 0.4 eV per atom on average, and a compound carries its elements' errors in proportion.", "A label such as Se1 counts that element's sites, in the structure's order.", "Our list of phases has no other structure of this formula, so none was compared.", "Its gap is called direct or indirect in the zone of the magnetic cell, which is twice as large as the crystal's primitive cell and folds its bands.", "Without a U, the gap in r²SCAN+rVV10 of a compound with moments on an open d shell can be several times too narrow.", "r²SCAN+rVV10 can choose the wrong magnetic order, or give one to a crystal that really has none."], "structure": {"cell": {"a": 4.158, "b": 14.998, "c": 11.157}, "sites": [["Rb", "4a", 0, 0.2402, 0], ["Mn", "4a", 0, 0.0424, 0.4971], ["Sb", "4a", 0, 0.4975, 0.7457], ["Se", "4a", 0, 0.1268, 0.6905], ["Se", "4a", 0, 0.129, 0.3051], ["Se", "4a", 0, 0.4432, 0.5169]], "relaxed_in": "r²SCAN+rVV10", "before_relaxation": {"source": "a calculated one, made by putting other elements into a structure from the Materials Project or the Crystallography Open Database and relaxing it with the learned potential PET-OMat", "space_group": "Cmc2_1", "cell": {"a": 4.232, "b": 15.526, "c": 11.283}, "sites": [["Rb", "4a", 0, 0.2404, 0], ["Mn", "4a", 0, 0.0397, 0.4982], ["Sb", "4a", 0, 0.4973, 0.7438], ["Se", "4a", 0, 0.1219, 0.6885], ["Se", "4a", 0, 0.1228, 0.3084], ["Se", "4a", 0, 0.4437, 0.5118]]}}, "values": {"formation_energy_eV_per_atom": -0.824, "energy_above_hull_meV_per_atom": 41, "cohesive_energy_eV_per_atom": 3.36, "band_gap_eV": 0.86, "gap_is_direct": false, "least_direct_gap_eV": 0.91, "density_g_per_cm3": 4.76, "volume_Å3_per_atom": 28.99, "magnetic_order": "antiferromagnetic", "kind_of_order_is_decided_in_this_method": true, "net_moment_μB_per_formula_unit": 0.0, "formation_energy_with_spin_orbit_eV_per_atom": -0.819, "band_gap_with_spin_orbit_eV": 0.79, "dimensions_of_bonding": 3, "is_polar": true, "nearest_neighbours_Å": {"Mn–Se": 2.5, "Sb–Se": 2.68, "Rb–Se": 3.45}, "neighbours": {"Rb": "8 Se at 3.45 to 3.85 Å and 2 Mn at 3.87 Å", "Mn": "4 Se (2 at 2.50 and 2 at 2.57 Å) [MnSe₄ tetrahedron, angles 103 to 118°]", "Sb": "6 Se at 2.68 to 3.15 Å [SbSe₆ octahedron, uneven bonds]", "Se1": "1 Mn at 2.50 Å, 2 Sb at 2.91 Å and 3 Rb (2 at 3.58 and 1 at 3.85 Å)", "Se2": "1 Mn at 2.50 Å, 2 Sb at 2.89 Å and 3 Rb (2 at 3.59 and 1 at 3.79 Å)", "Se3": "2 Mn at 2.57 Å, 2 Sb at 2.68 and 3.15 Å and 2 Rb at 3.45 Å"}, "shortest_distances_of_other_pairs_Å": {"Mn–Sb": 3.53}, "lowest_mixture_of_other_formulas": [{"formula": "Rb2Mn3Se4", "space_group": "Ibam", "share_of_atoms": 0.5, "formation_energy_eV_per_atom": -1.199, "structure_is_from": "the Materials Project"}, {"formula": "RbSb3Se5", "space_group": "P2_1/c", "share_of_atoms": 0.5, "formation_energy_eV_per_atom": -0.531, "structure_is_from": "the Materials Project"}], "energy_above_that_mixture_meV_per_atom": 41}, "notes_on_the_results": {"notes": ["Through its 4 Se, Mn shares edges with 4 Sb, and corners with 2 Mn (Mn–Se–Mn 108°). Through its 6 Se, Sb shares edges with 4 Mn and 2 Sb, and corners with 2 Sb (Sb–Se–Sb 146°). That count leaves out Rb.", "The formation energy is relative to bcc Rb, antiferromagnetic δ-Mn (lower in r²SCAN+rVV10 than its usual form), rhombohedral Sb and trigonal Se."], "on_the_method": {"known_error": "On compounds with a large volume per atom in our tests, it missed measured formation enthalpies by 0.06 eV per atom and volumes by 1.7% on average. Its competing phases and elements may have used any of our builds. Put on one zero, their energies agreed within 0.13 meV per atom in nine of ten, but about one magnetic run in fifty ended in another state."}}, "run_times": {"relaxation_and_ground_state": ["r²SCAN+rVV10 single point, 3 runs (12 atoms, spin-polarised): from 31 s (48 k-points, light settings) to 51 s (24 k-points) on 4 vCPUs (Intel Xeon), summing to 1.9 min.", "r²SCAN+rVV10 single point, 11 runs (spin-polarised): from 13 s (12 atoms, 48 k-points, light settings) to 2.0 min (24 atoms, 60 k-points) on 16 vCPUs (Intel Xeon), summing to 5.7 min.", "r²SCAN+rVV10 relaxation, 3 runs (spin-polarised): from 41 s (24 atoms, 12 k-points, 7 steps) to 97 s (12 atoms, 81 k-points, 9 steps) on 16 vCPUs (Intel Xeon), summing to 3.6 min.", "r²SCAN+rVV10 single point with band energies, 4 runs (24 atoms, spin-polarised): from 34 s (20 k-points, bands at 15 k-points) to 3.0 min (60 k-points, bands at 85 k-points) on 16 vCPUs (Intel Xeon), summing to 8.2 min.", "r²SCAN+rVV10+SOC single point with band energies (24 atoms, 20 k-points, bands at 15 k-points): 1.9 min on 16 vCPUs (Intel Xeon).", "Together these used 5.3 vCPU-hours."]}}